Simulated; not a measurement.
{"material": "amorphous Zr₅₁Ga₂₆W₂₃ oxide", "family": "optical oxide films and glasses", "design": {"base": "Zr", "second": "Ga", "second_percent": 26, "third": "W", "third_percent": 23, "fourth": null, "fourth_percent": 0}, "nominal_atomic_percent": {"Ga": 8.39, "O": 67.74, "W": 7.42, "Zr": 16.45}, "method": "The learned potential PET-MAD-S 1.6 cooled 6 melts of about 97 atoms (starting temperature 3600 to 4400 K) at 80 to 96 K/ps, with its pressure corrected to DFT's, to 45% of their starting temperature, and then to 300 K in a few ps. r²SCAN+rVV10 then relaxed each glass's atoms and volume at 0 K. Springs kept the hot anions from pairing. So fast a quench leaves more disorder than a real glass has, and the composition may really crystallise or unmix. VASP then calculated the cells in r²SCAN+rVV10 at one k-point, without spin. A cell counts as relaxed if no force is over 0.15 eV/Å. A learned potential proposes how the ions follow a strain or a field, and directions in which it slides are pinned. That can leave one cell's modulus a fifth too high. The moduli are Voigt's averages, an upper bound. Neighbours are counted within 1.32 times the cation's usual distance to its three nearest anions, and their means are over the cations. The mean bond length averages each kind of bond's median. The formation energy is from the elements' crystals and molecules, whose runs had their own cutoff and k-meshes, with no correction. The electrons' responses are plain r²SCAN's. The spectrum is of independent electrons on a finer mesh, with the empty bands raised by HSE06's shift. Tauc's line is fitted where α is 30,000 to 200,000 per cm, and no gap is given where it ends well below the cells' lowest transitions. The index is at 633 nm, from ε∞ in a finite field, with that spectrum's dispersion.", "check_against_measurements": {"summary": "Against measurements on dense films and bulk glasses of oxides and oxynitrides, this method's mean error, and its root-mean-square error in a change, were: density 1% low and 5% (45 cases); Young's modulus 18% low and 21% (29 cases); index 1% high and 3% (34 cases); dielectric constant κ 3% low and 37% (76 cases); Tauc gap 13% low and 23% (31 cases, and 1 with no value). Over amorphous materials of all sorts, they were 1% high and 2% for 50 bond lengths, and 1% high and 13% for 53 coordination numbers. No formation energy or thermal conductivity was compared.", "properties": {"density": {"bar": "met", "least_change_taken_as_resolved": "12%"}, "Young's modulus": {"bar": "missed, with an error in a change of 21% (23% among films), against a bar of 11% and 64% for predicting no change", "least_change_taken_as_resolved": "26%"}, "refractive index": {"bar": "missed, with an error in a change of 4.1% among films, against a bar of 3.5% and 19% for predicting no change", "least_change_taken_as_resolved": "7%"}, "dielectric constant κ": {"bar": "missed, with an error in a change of 37% (45% among films), against a bar of 15% and 90% for predicting no change", "least_change_taken_as_resolved": "57%"}, "Tauc gap": {"bar": "missed, with an error in a change of 23%, against a bar of 9% and 39% for predicting no change", "least_change_taken_as_resolved": "26%"}, "mean bond length": {"bar": "missed, with an error in a change of 2.7% among films, against a bar of 2% and 22% for predicting no change", "least_change_taken_as_resolved": "4%"}, "mean coordination number": {"bar": "missed, with an error in a change of 13% (15% among films), against a bar of 10% and 69% for predicting no change", "least_change_taken_as_resolved": "17%"}}}, "known_limit": "In the comparison with measurements, five of nine films with much La or Zr had a calculated κ of 1.6 to 1.8 times the measured one, though two of LaLuO₃ had a third too little. So a rise in κ that comes from adding either may not be real.", "density_g_per_cm3": {"mean": 5.629, "standard_error": 0.084, "cells": 6}, "youngs_modulus_gpa": {"mean": 92.23, "standard_error": 1.556, "cells": 6}, "refractive_index": {"mean": 2.068, "standard_error": 0.027, "cells": 4}, "static_dielectric_constant": {"mean": 17.37, "standard_error": 1.43, "cells": 4}, "tauc_gap_ev": {"mean": 4.167, "standard_error": 0.075, "cells": 4}, "mean_coordination": {"mean": 5.684, "standard_error": 0.055, "cells": 6}, "mean_bond_length_angstrom": {"mean": 2.021, "standard_error": 0.004, "cells": 6}, "formation_energy_ev_per_atom": {"mean": -2.884, "standard_error": 0.006, "cells": 6}, "reuss_lower_bound_on_youngs_modulus_gpa": 76.786, "neighbours": {"Ga": {"O": {"number": 4.458, "median_distance_angstrom": 1.876}}, "O": {"Ga": {"number": 0.545, "median_distance_angstrom": 1.876}, "W": {"number": 0.593, "median_distance_angstrom": 1.857}, "Zr": {"number": 1.567, "median_distance_angstrom": 2.132}}, "W": {"O": {"number": 5.419, "median_distance_angstrom": 1.857}}, "Zr": {"O": {"number": 6.417, "median_distance_angstrom": 2.132}}}, "spectrum": {"note": "Near and below the gap it includes the defect states that so fast a quench leaves.", "photon_energy_ev": [3.2, 3.7, 4.2, 4.7, 5.2, 5.7, 6.2, 6.7, 7.2], "epsilon_2": [0.0, 0.009, 0.069, 0.405, 1.313, 2.51, 3.646, 4.294, 4.602]}, "notes_on_the_results": {"remarks": ["HSE06's highest filled and lowest empty levels at Γ, which may be a defect's, lie 3.71, 3.97, 3.73, 4.17 eV apart in the cells. It puts the six levels on each side of the gap 1.07 eV further apart, on average, than r²SCAN does.", "Tauc's line is fitted to the cells' mean r²SCAN spectrum of independent electrons, raised by that much, where α is 30,000 to 200,000 cm⁻¹. α first reaches 10,000 cm⁻¹ at 4.30 eV and 100,000 cm⁻¹ at 5.05 eV.", "The cells' own indices are 2.000, 2.089, 2.128, 2.053, and those cells' mean density is 5.701 g/cm³."]}, "run_times": ["melt and quench on the learned potential PET-MAD-S 1.6 (with VASP's single points, to correct its pressure), 6 runs (96 to 100 atoms): 4,839 to 6,131 s each on 4 vCPUs (AMD EPYC, Intel Xeon).", "r²SCAN+rVV10 relaxation in VASP, 6 runs (96 to 100 atoms): 817 to 3,937 s each on 16 vCPUs (AMD EPYC).", "r²SCAN response to a field in VASP, 4 runs (96 to 100 atoms): 1,452 to 2,703 s each on 16 vCPUs (AMD EPYC, Intel Xeon).", "r²SCAN response to a field in VASP (again, by damped steps, as the Born charges had missed their sum rule), 2 runs (96 atoms): 2,038 to 3,277 s each on 16 vCPUs (AMD EPYC, Intel Xeon).", "r²SCAN+rVV10 force constants in VASP, 4 runs (96 to 100 atoms): 508 to 1,085 s each on 16 vCPUs (AMD EPYC, Intel Xeon).", "r²SCAN+rVV10 elastic constants in VASP, 6 runs (96 to 100 atoms): 1,430 to 2,156 s each on 16 vCPUs (AMD EPYC, Intel Xeon).", "HSE06 levels in VASP, 4 runs (96 to 100 atoms): 153 to 321 s each on 16 vCPUs (AMD EPYC, Intel Xeon).", "r²SCAN optical spectrum in VASP, 4 runs (96 to 100 atoms): 593 to 1,074 s each on 16 vCPUs (AMD EPYC)."]}